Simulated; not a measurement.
{"formula": "Pu2Pt2Sn", "space_group": "P4/mbm", "property": "orbital make-up of the electronic states", "method": {"name": "r²SCAN, with Löwdin's projections of the states", "program": "our DFT code", "known_error": "In our tests on 61 crystals, our DFT code and VASP agreed within 0.05 eV on a centre and 1 point on a share nine times in ten, but another choice of orbitals often changes a share by 10 to 60% of itself, and typically moves a centre by 0.1 eV, or by 0.3 for an early metal's d and 0.7 for a metal's p."}, "notes": ["Our DFT code projects the states on free atoms' orbitals, made orthogonal by Löwdin's method, and our own script averages over energy, so counts and shares are approximate.", "A shell's centre is the mean energy of the middle 80% of its filled states, over all its element's atoms, and its marks are the means around their 10% and 90% points. Its count includes its share of the bonds, so a formally empty shell has one too.", "Energies are from the Fermi level, and states are counted down to −12 eV, or −17 for Pu 6d, Sn 5s and Sn 5p. A shell may have gaps between its marks, so its centre is a mean and needn't be a level. Weight in a distant band can pull a mark far out, and the centre too.", "In reality the 5f states of Pu are much changed by spin–orbit coupling and by correlation, which are left out, so their figures are only a rough guide.", "Densities of states are of both spins, and are converged to about 5%, except beside narrow peaks and in dips. Those at the Fermi level are averaged over about 0.1 eV, so beside a steep edge they take in its tail.", "The rest of the states lies in shells that aren't named, such as most elements' outer s, or in no orbital, as between the atoms. Most metals' empty p shells aren't projected on, so their neighbours' counts and shares take in part of that weight.", "The d shell of Pu is wide enough to take in part of the neighbours' states, so its weight in the filled states and at the Fermi level can be too high.", "These states are calculated without spin–orbit coupling, which would split Pt 5d and Sn 5p.", "The remaining notes are on the crystal's structure and ground state.", "A partly filled 5f shell has several states in r²SCAN, and a calculation can end in one that is up to 0.1 eV per atom above the lowest, with another gap and another ranking of the magnetic orders. In our tests, r²SCAN's volumes for metals with moments on plutonium ran from 6% too small to 10% too large.", "The ground state's moments on plutonium are the spins alone, without the orbital moments that spin–orbit coupling brings. The real moments on plutonium, and their order, may be quite different, and in many such metals they vanish.", "DFT can miss strong correlation in the 5f bands of plutonium, so the real states at the Fermi level may be quite different.", "r²SCAN can give a metal moments that are too large, or that the real one lacks, and can choose the wrong order."], "caution": "The crystal's structure or ground state is in some doubt; see the notes after the results.", "structure": {"cell": {"a": 7.754, "c": 3.776}, "sites": [["Pu", "4g", 0.1757, 0.6757, 0], ["Pt", "4h", 0.3713, 0.8713, 0.5], ["Sn", "2b", 0, 0, 0.5]], "relaxed_in": "r²SCAN", "starting_structure": "a calculated one from the Materials Project"}, "values": {"filled_shells": {"Pu 6d": {"electrons_per_atom": 2.4, "centre_eV": -3.29, "lower_mark_eV": -6.5, "upper_mark_eV": -0.5}, "Pu 5f": {"electrons_per_atom": 5.3, "centre_eV": -1.1, "lower_mark_eV": -2.5, "upper_mark_eV": -0.2}, "Pt 5d": {"electrons_per_atom": 8.9, "centre_eV": -3.62, "lower_mark_eV": -4.8, "upper_mark_eV": -2.1}, "Sn 5s": {"electrons_per_atom": 1.3, "centre_eV": -7.41, "lower_mark_eV": -8.7, "upper_mark_eV": -2.4}, "Sn 5p": {"electrons_per_atom": 2.4, "centre_eV": -2.74, "lower_mark_eV": -5.1, "upper_mark_eV": -0.5}}, "states_at_the_fermi_level_per_eV_per_atom": 1.18, "mean_states_per_eV_per_atom_in_ranges_from_the_fermi_level": {"−1.5 to 0 eV": 1.61, "−0.3 to 0 eV": 1.39, "0 to 0.3 eV": 1.2, "0 to 1.5 eV": 0.95}, "shares_at_the_fermi_level_percent": {"Pu 5f": 66, "Pu 6d": 17, "Sn 5p": 6, "Pt 5d": 5, "Sn 5s": 1, "the rest": 5}, "states_at_the_fermi_level_per_eV_per_atom_of_its_element": {"Pu 6d": 0.49, "Pu 5f": 1.93, "Pt 5d": 0.16, "Sn 5s": 0.034, "Sn 5p": 0.38}}, "ground_state": {"method": "r²SCAN", "program": "our DFT code", "energy_above_hull_meV_per_atom": 12, "magnetic_order": "antiferromagnetic"}, "notes_on_the_results": {"notes": ["Within 1.5 eV of the Fermi level the density of states, per eV and atom and averaged over about 0.1 eV, is highest (3.01) at −1.35 eV. It stays above half of that from −1.53 to −1.07 eV, which reaches beyond those 1.5 eV. Within 1.5 eV of the Fermi level it is lowest (0.48) at +1.00 eV.", "The remaining notes are on the crystal's structure and ground state.", "Spin–orbit coupling takes the ground state's density of states at the Fermi level from 1.18 to 1.42 per eV per atom. So large a change may come from a sharp peak, and is then unreliable."]}, "run_times": {"this_property": ["Our DFT code, r²SCAN single point with density of states (20 atoms, 6×6×6 k-mesh, 11×11×11 k-mesh for the density of states, spin-polarised): 7.3 min on 16 vCPUs (AMD EPYC)."]}}